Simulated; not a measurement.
{"series": "Ions by the loss of NCO from Al(NCO)X2, in the gas", "what_changes": "the ligand X", "about": "These values are gathered from the members' own records, and the series may have further members that aren't given here. A pair of members is compared in the methods that have both. The methods disagree on it if two put it in opposite orders, each by more than any stated margin, and it's otherwise too close to tell if one is within that margin. Signs are counted likewise. A percentage is null where the mean size is within the margin. Agreement between methods doesn't show that they're right.", "quantities": [{"quantity": "the threshold at 0 K of dissociative attachment, with the electron on what is lost, in eV", "methods_and_checks": ["A threshold is the least energy that an electron has to bring for the parts at rest, with no barrier or resonance calculated, and a negative one means that the step gives out energy. Single points in PySCF, in a triple-zeta basis with diffuse functions (quadruple zeta for CCSD(T)), on ωB97X-D3(BJ) structures, with a shared spin–orbit shift and, unless the value is vertical, zero-point energy. A member may never have been made. Each ion has the lowest form that any start reached. Other isomers weren't searched for, and may lie lower. Thresholds of attachment aren't checked against measurements."], "members": [{"member": "e⁻ + AlH2(NCO) → AlH2 + NCO⁻ (X = H)", "ωB97M-V": 1.9, "PBE0-D3(BJ)": 1.78, "r²SCAN-D4": 1.8, "B2GP-PLYP-D3(BJ)": 1.85, "CCSD(T)": 1.78}, {"member": "e⁻ + AlMe2(NCO) → AlMe2 + NCO⁻ (X = Me)", "ωB97M-V": 2.04, "PBE0-D3(BJ)": 1.91, "r²SCAN-D4": 1.93, "B2GP-PLYP-D3(BJ)": 1.97, "CCSD(T)": 1.92}, {"member": "e⁻ + AlCl2(NCO) → AlCl2 + NCO⁻ (X = Cl)", "ωB97M-V": 1.72, "PBE0-D3(BJ)": 1.61, "r²SCAN-D4": 1.64, "B2GP-PLYP-D3(BJ)": 1.67, "CCSD(T)": 1.64}], "agreement": {"margin": 0.05, "all methods": {"on_each_member's_sign": {"agree": 3, "disagree": 0}, "on_each_pair's_order": {"agree": 3, "disagree": 0}}, "PBE0-D3(BJ) against ωB97M-V": {"on_each_member's_sign": {"agree": 3, "disagree": 0}, "on_each_pair's_order": {"agree": 3, "disagree": 0}, "mean_difference": -0.12, "mean_absolute_difference_as_percent_of_the_mean_size": 6.4, "mean_absolute_difference_in_changes_between_members_as_percent_of_their_mean_size": 6.3}, "r²SCAN-D4 against ωB97M-V": {"on_each_member's_sign": {"agree": 3, "disagree": 0}, "on_each_pair's_order": {"agree": 3, "disagree": 0}, "mean_difference": -0.0967, "mean_absolute_difference_as_percent_of_the_mean_size": 5.1, "mean_absolute_difference_in_changes_between_members_as_percent_of_their_mean_size": 9.4}, "B2GP-PLYP-D3(BJ) against ωB97M-V": {"on_each_member's_sign": {"agree": 3, "disagree": 0}, "on_each_pair's_order": {"agree": 3, "disagree": 0}, "mean_difference": -0.0567, "mean_absolute_difference_as_percent_of_the_mean_size": 3.0, "mean_absolute_difference_in_changes_between_members_as_percent_of_their_mean_size": 6.3}, "CCSD(T) against ωB97M-V": {"on_each_member's_sign": {"agree": 3, "disagree": 0}, "on_each_pair's_order": {"agree": 3, "disagree": 0}, "mean_difference": -0.107, "mean_absolute_difference_as_percent_of_the_mean_size": 5.7, "mean_absolute_difference_in_changes_between_members_as_percent_of_their_mean_size": 12.5}}}, {"quantity": "the threshold at 0 K of dissociative ionisation, in eV", "methods_and_checks": ["A threshold is the least energy that an electron has to bring for the parts at rest, with no barrier or resonance calculated, and a negative one means that the step gives out energy. Single points in PySCF, in a triple-zeta basis with diffuse functions (quadruple zeta for CCSD(T)), on ωB97X-D3(BJ) structures, with a shared spin–orbit shift and, unless the value is vertical, zero-point energy. A member may never have been made. Each ion has the lowest form that any start reached. Other isomers weren't searched for, and may lie lower. The check that follows covers only the members that are marked as within it. On 16 measured thresholds of dissociative ionisation (of halomethanes, three hydrides and three carbonyls), ωB97M-V is off by a mean of 0.25 eV (2.1%), which passes the limit of 3% that was set beforehand, as do its trends."], "members": [{"member": "e⁻ + AlH2(NCO) → AlH2⁺ + NCO + 2 e⁻ (X = H)", "ωB97M-V": 12.35, "PBE0-D3(BJ)": 12.41, "r²SCAN-D4": 12.44, "B2GP-PLYP-D3(BJ)": 12.5, "CCSD(T)": 12.46}, {"member": "e⁻ + AlMe2(NCO) → AlMe2⁺ + NCO + 2 e⁻ (X = Me)", "ωB97M-V": 11.52, "PBE0-D3(BJ)": 11.52, "r²SCAN-D4": 11.54, "B2GP-PLYP-D3(BJ)": 11.67, "CCSD(T)": 11.67}, {"member": "e⁻ + AlCl2(NCO) → AlCl2⁺ + NCO + 2 e⁻ (X = Cl)", "ωB97M-V": 12.94, "PBE0-D3(BJ)": 12.97, "r²SCAN-D4": 12.95, "B2GP-PLYP-D3(BJ)": 13.08, "CCSD(T)": 13.04}], "agreement": {"margin": 0.05, "all methods": {"on_each_member's_sign": {"agree": 3, "disagree": 0}, "on_each_pair's_order": {"agree": 3, "disagree": 0}}, "PBE0-D3(BJ) against ωB97M-V": {"on_each_member's_sign": {"agree": 3, "disagree": 0}, "on_each_pair's_order": {"agree": 3, "disagree": 0}, "mean_difference": 0.03, "mean_absolute_difference_as_percent_of_the_mean_size": 0.2, "mean_absolute_difference_in_changes_between_members_as_percent_of_their_mean_size": 4.2}, "r²SCAN-D4 against ωB97M-V": {"on_each_member's_sign": {"agree": 3, "disagree": 0}, "on_each_pair's_order": {"agree": 3, "disagree": 0}, "mean_difference": 0.04, "mean_absolute_difference_as_percent_of_the_mean_size": 0.3, "mean_absolute_difference_in_changes_between_members_as_percent_of_their_mean_size": 5.6}, "B2GP-PLYP-D3(BJ) against ωB97M-V": {"on_each_member's_sign": {"agree": 3, "disagree": 0}, "on_each_pair's_order": {"agree": 3, "disagree": 0}, "mean_difference": 0.147, "mean_absolute_difference_as_percent_of_the_mean_size": 1.2, "mean_absolute_difference_in_changes_between_members_as_percent_of_their_mean_size": 0.7}, "CCSD(T) against ωB97M-V": {"on_each_member's_sign": {"agree": 3, "disagree": 0}, "on_each_pair's_order": {"agree": 3, "disagree": 0}, "mean_difference": 0.12, "mean_absolute_difference_as_percent_of_the_mean_size": 1.0, "mean_absolute_difference_in_changes_between_members_as_percent_of_their_mean_size": 3.5}}}, {"quantity": "the threshold at 0 K of dissociative attachment, with the electron on what remains, in eV", "methods_and_checks": ["A threshold is the least energy that an electron has to bring for the parts at rest, with no barrier or resonance calculated, and a negative one means that the step gives out energy. Single points in PySCF, in a triple-zeta basis with diffuse functions (quadruple zeta for CCSD(T)), on ωB97X-D3(BJ) structures, with a shared spin–orbit shift and, unless the value is vertical, zero-point energy. A member may never have been made. Each ion has the lowest form that any start reached. Other isomers weren't searched for, and may lie lower. Thresholds of attachment aren't checked against measurements."], "members": [{"member": "e⁻ + AlH2(NCO) → AlH2⁻ + NCO (X = H)", "ωB97M-V": 4.27, "PBE0-D3(BJ)": 4.2, "r²SCAN-D4": 4.22, "B2GP-PLYP-D3(BJ)": 4.51, "CCSD(T)": 4.25}, {"member": "e⁻ + AlMe2(NCO) → AlMe2⁻ + NCO (X = Me)", "ωB97M-V": 4.6, "PBE0-D3(BJ)": 4.55, "r²SCAN-D4": 4.56, "B2GP-PLYP-D3(BJ)": 4.76, "CCSD(T)": 4.52}, {"member": "e⁻ + AlCl2(NCO) → AlCl2⁻ + NCO (X = Cl)", "ωB97M-V": 2.78, "PBE0-D3(BJ)": 2.8, "r²SCAN-D4": 2.9, "B2GP-PLYP-D3(BJ)": 3.02, "CCSD(T)": 2.87}], "agreement": {"margin": 0.05, "all methods": {"on_each_member's_sign": {"agree": 3, "disagree": 0}, "on_each_pair's_order": {"agree": 3, "disagree": 0}}, "PBE0-D3(BJ) against ωB97M-V": {"on_each_member's_sign": {"agree": 3, "disagree": 0}, "on_each_pair's_order": {"agree": 3, "disagree": 0}, "mean_difference": -0.0333, "mean_absolute_difference_as_percent_of_the_mean_size": 1.2, "mean_absolute_difference_in_changes_between_members_as_percent_of_their_mean_size": 4.9}, "r²SCAN-D4 against ωB97M-V": {"on_each_member's_sign": {"agree": 3, "disagree": 0}, "on_each_pair's_order": {"agree": 3, "disagree": 0}, "mean_difference": 0.01, "mean_absolute_difference_as_percent_of_the_mean_size": 1.8, "mean_absolute_difference_in_changes_between_members_as_percent_of_their_mean_size": 9.3}, "B2GP-PLYP-D3(BJ) against ωB97M-V": {"on_each_member's_sign": {"agree": 3, "disagree": 0}, "on_each_pair's_order": {"agree": 3, "disagree": 0}, "mean_difference": 0.213, "mean_absolute_difference_as_percent_of_the_mean_size": 5.5, "mean_absolute_difference_in_changes_between_members_as_percent_of_their_mean_size": 4.4}, "CCSD(T) against ωB97M-V": {"on_each_member's_sign": {"agree": 3, "disagree": 0}, "on_each_pair's_order": {"agree": 3, "disagree": 0}, "mean_difference": -0.00333, "mean_absolute_difference_as_percent_of_the_mean_size": 1.6, "mean_absolute_difference_in_changes_between_members_as_percent_of_their_mean_size": 9.3}}}]}